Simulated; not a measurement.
{"formula": "CaLaON", "space_group": "Pmma", "property": "band gap", "method": {"name": "HSE06, without phonons or spin–orbit coupling, but for the values that name the coupling", "program": "dft", "known_error": "In our tests on 150 semiconductors to which it gave 1 to 4 eV, HSE06 missed the measured gap by 0.3 eV on average, and was up to about 1 eV too narrow in ionic ones."}, "notes": ["HSE06's band edges were sought on its k-mesh, at points where the ground state's bands lie at or near their edges, and where its own levels pointed to a narrower gap. So a place that symmetry doesn't fix is usually taken from those bands, and is only rough.", "Coordinates of k are in the reciprocal axes of the conventional cell."], "values": {"band_gap_eV": 2.32, "gap_type": "indirect", "valence_top_at": "near k = (0, 0.4, 0)", "conduction_bottom_at": "near k = (0, 0.33, 0)", "least_direct_gap_eV": 2.36, "least_direct_gap_at": "near k = (0, 0.36, 0)", "band_gap_with_spin_orbit_eV": 2.31}, "structure": {"cell": {"a": 5.07, "b": 4.068, "c": 7.424}, "sites": [["Ca", "2e", 0.25, 0, 0.1512], ["La", "2f", 0.25, 0.5, 0.6742], ["O", "2f", 0.25, 0.5, 0.3317], ["N", "2e", 0.25, 0, 0.8321]], "relaxed_in": "r²SCAN", "starting_structure": "a calculated one from the Open Quantum Materials Database"}, "ground_state": {"method": "r²SCAN", "program": "dft", "energy_above_hull_meV_per_atom": 129, "band_gap_eV": 1.65, "magnetic_order": "none"}, "notes_on_the_results": {"notes": ["At their nearest, the two edges' k-points lie 0.11 Å⁻¹ apart.", "The gap with spin–orbit coupling is HSE06's, less the 0.01 eV that the coupling takes from the gap in r²SCAN on this structure."]}, "run_times": {"this_property": ["HSE06 single point with band energies (8 atoms, 64 k-points, bands at 3 k-points): 20 s on 16 vCPUs (Intel Xeon).", "r²SCAN+SOC single point with band energies (8 atoms, 72 k-points, with a search for the band edges over many further k-points): 13 s on 16 vCPUs (Intel Xeon).", "Together these used 8.8 vCPU-minutes.", "Of these, the runs added for a study of the band edges with spin–orbit coupling (methods run: r²SCAN+SOC) used 3.5 vCPU-minutes.", "A calculation may also rest on runs that weren't added for it."]}}